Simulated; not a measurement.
{"film": "amorphous In–Zn oxide (In:Zn = 1:2)", "defect": "one Cl in place of an O", "series": "Cl atoms in place of O in amorphous In–Zn oxide (In:Zn = 1:2), from site to site", "method": "Plane-wave PAW DFT in our DFT code, at the one k-point (¼, ¼, ¼) and at the film's own fixed lattice. r²SCAN found the structures, with the middle of a smooth cutoff at 330 eV in the searches and then at 540 eV. HSE06, DD-PBE0 and HISS are single points at those structures, at 510 eV. DD-PBE0 has 1/ε∞ = 0.249 of exact exchange, by the film's calculated ε∞, and HISS is a double range-separated hybrid. An even number of electrons was relaxed without spin, and then tested for a lower magnetic state in r²SCAN, but not in the hybrids. \"HSE06, relaxed\" is no single point, but has each structure converged again in HSE06. At each charge DFT relaxed starting structures about the site. Where a first round of those gave a form of the wanted sort, with an even number of electrons, a learned potential proposed more. The lowest form of that sort was taken, which needn't be the lowest in the cell. Where hops were searched, it then settled, step by step, into any lower minimum that it reaches with its charge kept, either over less than 0.2 eV or, if that minimum is no hop away, by a way no higher than its lowest hop. The film wasn't annealed about it. At +1 it's the ion Cl⁻ at the chosen O's site, or within 2.5 Å of it. At −1, r²SCAN searched for a form that traps two further electrons on metals, of which one lies within 4.2 Å of that site or of the ion. Where there is none, or the level (+1/−1) lies over the conduction edge, it's a shallow donor as far as this search shows, and any such trap is at most metastable. Its starts had the ion at or beside its site, so that form and level are for an ion that has had no time to diffuse away. Parting into a neutral vacancy and a distant ion is often lower, and is estimated apart, where both were calculated. That adds the vacancy's formation energy to that of the added ion that is its cell's lowest in r²SCAN, with no interaction or barrier. Charge 0 wasn't searched, since all three traps of one electron that we tested gave it to the band in a larger cell. A formation energy has the Fermi level at the same method's conduction edge, counts Cl from ½Cl₂ and O from ½O₂ at rest, and has Kumagai and Oba's correction for a charge's images. A level (q/q′) is the Fermi level at which those charges' lowest forms tie. Unless they say otherwise, levels are counted from the same method's conduction edge in the perfect cell, with its atoms at rest, so a positive one is in the band. The valence edge is that cell's highest filled level, and a level under it means that the holes would rather be in the band. Two charges' forms may lie at different places, and what is calculated from both then includes the energy of that move. The edges are from a 2×2×2 mesh through Γ. Electrons that spread over more than a quarter of the atoms are the band's, and give no value. Atoms' charges and spins, lengths and harmonic wavenumbers are r²SCAN's, the last with all but the defect's own atoms held. A free energy adds the ideal gases, those atoms' modes and an O₂'s spin states, less the chosen O's three modes for each O of the film that those atoms include or replace, and no other change in the film's vibrations or edges. To see whether the glass itself had relaxed, each of r²SCAN's forms was undone and relaxed, which can miss a gain. A form one hop away wasn't, and may include one. It's the end of a hop that was recorded, and others may end lower. In, Ga and Zn count as bonded to O, F or N within 2.65, 2.35 and 2.5 Å, and to Cl within 0.35 more. Two anions are bonded within 2.1 Å, or 2.3 with Cl. A metal's count of O leaves out an added O₂. Its bond to O is broken or made if it passes that length by 0.15 Å on both sides. Coordinates are in Å from the middle of the defect's anions, or from the O that has most of a lone hole, as are a form's distances to the chosen site and to other forms. The film's change leaves out any atom that is added or taken out, with its bonds.", "film's_making": "The film is modelled by 7 cubic, periodic and stoichiometric cells of 156 atoms, with no surface and no hydrogen of their own. A learned potential cooled each from a melt, at 10 K/ps from 1,900 to 700 K, at no pressure. 1 more of this film's cells was dropped for beginning to crystallise. r²SCAN relaxed the cells to zero pressure, though a cube keeps a shear stress of about 1 GPa, and aged them: it put a vacancy (neutral, and +2) or a proton at each O, or a hydride beside each metal atom, relaxed, undid that and relaxed again, and kept any form that was over 0.04 eV lower with no O–O or metal–metal bond. A wider search can still find lower ones. A sputtered or ALD film isn't made so, and its structure may differ.", "known_errors": "At 30 sites of ten such defects in three compositions, r²SCAN's search was repeated with up to twice the starts and other random shakes. Of their 55 forms, 51 kept their energy within 0.05 eV. The other four differed by 0.3 to 0.5 eV (20 to 35% of r²SCAN's mean gap), two each way, so a search can miss a lower form. The two that fell were among the five traps beside F or Cl, so the level (+1/−1) may well be too high, there by 0.15 eV. In cells four times as large, relaxed again in r²SCAN at the lower cutoff and with no new search, 55 formation energies moved by 0.13 eV, and 39 levels by 0.12 (root mean squares; both about 9% of that gap). Those of charged added O, of two holes and of two trapped electrons moved by up to 0.5. At the same structures, 16 r²SCAN levels differed in VASP by 0.04 eV, and 47 formation energies by 0.08 (root mean squares; 3 and 6% of that gap). At 15 sites this defect's formation energy at +1 was higher there, by 0.13 eV (9%) on average, for a reason that we haven't traced. From each method's conduction edge, 27 two-electron levels of added O, and of N, F or Cl in an O's place, lay on average 0.60 eV higher in r²SCAN than in the RPA with G₀W₀'s edge, and 0.42 higher in HSE06 (20 and 14% of G₀W₀'s gap). DD-PBE0's and HISS's differed from the RPA's by 2 and 4% of it (root mean squares).", "lab_check": "No energy or level of this defect in an amorphous film was compared with a measurement, so those and their trends with composition are unchecked. In crystals, the enthalpies of making ZnCl₂, GaCl₃ and InCl₃ from their metals' oxides and Cl₂, with O₂ given off, were compared with measured ones, at 298 K and with r²SCAN's harmonic modes. HSE06's were 0.06 eV off for each Cl (a root mean square; 25% of these small enthalpies), within our bar of 0.2 eV, r²SCAN's 28%, DD-PBE0's 24% and HISS's 9%. HSE06's changes between metals were off by 12% of the measured changes, within our bar of 50%. None has dispersion, which would lower these open crystals, so errors may cancel there. HSE06's gap of amorphous InGaZnO₄ is 21% under measured ones, and DD-PBE0's and HISS's are 8 to 9% over.", "cell": {"atoms": "In24 Zn48 O84", "side_Å": 12.44, "film's_density_g/cm³": 6.17}, "site": "cell 7, site 140 (In2Zn2), an O that was chosen at random, apart from its cell's others, though its defect then led to a lower form of the cell", "that_O_in_the_perfect_film": {"its_metals_(and_how_many_O_each_has)": "Zn at 1.92 Å (4 O), Zn at 1.96 Å (4 O), In at 2.23 Å (6 O), In at 2.25 Å (6 O)", "Bader_charge_e": -1.27, "electron's_potential_energy_over_the_mean_at_O_eV": -0.27, "atoms_within_3.5_Å_of_it_xyz": "O 0.00 0.00 0.00; Zn -0.68 -1.21 -1.32; Zn -1.08 1.59 0.40; In 1.22 -1.06 1.53; In 1.74 0.63 -1.28; O 2.77 -0.20 0.45; O 1.77 -1.59 -1.65; O 0.29 1.90 -2.18; O -2.75 1.42 -0.56; O -0.76 -3.00 -0.68; O 1.65 0.82 2.60; O -1.28 1.99 2.26; O -0.21 -2.37 2.35"}, "cell's_gap_eV": {"r²SCAN": 1.0, "HSE06": 2.08, "DD-PBE0": 2.76, "HISS": 2.99, "HSE06, relaxed": 2.13}, "calculated_static_permittivity_in_the_correction": 14.1, "charges": [{"charge": "+1", "starting_structures": "24", "it_is": "a chloride ion", "its_anions": [{"atom": "Cl", "its_metals_(and_how_many_O_each_has)": "Zn at 2.41 Å (3 O), In at 2.60 Å (5 O), In at 2.82 Å (5 O)", "Bader_charge_e": -0.67}], "from_the_chosen_site_Å": 0.61, "film's_change": {"furthest_move": "Zn by 2.06 Å", "move_over_0.5_Å": "1 Zn, 1 In and 3 O", "bonds_broken": "1 In–O and 1 Zn–O", "bonds_made": "3 In–O and 3 Zn–O"}, "atoms_within_3.5_Å_xyz": "Cl 0.00 0.00 0.00; Zn -0.93 2.17 0.46; In 1.82 -0.80 1.67; In 2.28 1.00 -1.33; O -2.52 1.71 -0.42; O 0.28 -2.08 2.33; Zn -0.68 -2.97 0.89; O 3.14 0.22 0.44; O 0.83 2.27 -2.08; O -2.03 -0.97 -2.30; O 2.49 -1.20 -1.72; Zn -2.39 0.92 -2.10; O -0.28 -3.08 -1.19; Zn 1.61 -2.76 -0.94; O -0.81 2.45 2.34", "its_own_atoms'_wavenumbers_cm⁻¹": [241, 169, 149], "formation_energy_eV": {"r²SCAN": 0.18, "HSE06": 0.61, "DD-PBE0": 0.9, "HISS": 1.16, "HSE06, relaxed": 0.63}, "of_which_the_images'_correction_in_r²SCAN_eV": 0.05, "to_add_for_a_free_energy_eV": {"against": "1 bar of Cl₂ and 0.2 bar of O₂"}}, {"charge": "−1", "starting_structures": "40, of which 29 shared their charge with a band, or had no bond to hold it", "it_is": "a chloride ion, with two electrons trapped near it", "its_anions": [{"atom": "Cl", "its_metals_(and_how_many_O_each_has)": "Zn at 2.34 Å (3 O), In at 2.64 Å (5 O), In at 2.77 Å (4 O)", "Bader_charge_e": -0.68}], "trapped_electrons": {"of_the_highest_filled_level": "In with 4 O has 19% (and gains 0.67 e), Zn with 3 O has 15% (and gains 0.37 e)", "closest_of_those_metals": "In–Zn at 2.76 Å, against 3.42 in the perfect film"}, "from_the_chosen_site_Å": 0.7, "film's_change": {"furthest_move": "Zn by 2.20 Å", "move_over_0.5_Å": "1 Zn, 4 O and 1 In", "bonds_broken": "2 In–O and 1 Zn–O", "bonds_made": "1 In–O and 4 Zn–O"}, "atoms_within_3.5_Å_xyz": "Cl 0.00 0.00 0.00; Zn -0.95 1.99 0.80; In 2.33 0.74 -1.00; In 1.66 -1.18 1.88; Zn -2.23 0.64 -1.75; O -2.52 1.52 -0.14; O 1.05 2.13 -1.86; O -1.88 -1.24 -2.02; O 2.51 -1.50 -1.35; O 3.14 -0.10 0.79; Zn -2.63 -2.19 -0.52", "its_own_atoms'_wavenumbers_cm⁻¹": [245, 182, 146], "trapped_electrons'_Kohn–Sham_level_from_the_conduction_edge_eV": {"r²SCAN": 0.0, "HSE06": -0.55, "DD-PBE0": -1.19, "HISS": -1.01, "HSE06, relaxed": -0.66}, "formation_energy_eV": {"r²SCAN": 3.0, "HSE06": 3.01, "DD-PBE0": 2.71, "HISS": 2.93, "HSE06, relaxed": 2.94}, "of_which_the_images'_correction_in_r²SCAN_eV": 0.09, "to_add_for_a_free_energy_eV": {"against": "1 bar of Cl₂ and 0.2 bar of O₂"}}], "between_the_charges'_forms_in_r²SCAN_Å": {"+1 and −1": 0.4}, "levels_from_the_conduction_edge_eV": {"(+1/−1)": {"r²SCAN": 1.41, "HSE06": 1.2, "DD-PBE0": 0.9, "HISS": 0.89, "HSE06, relaxed": 1.16}}, "stablest_of_these_charges_at_the_conduction_edge,_before_any_hop": {"r²SCAN": "+1", "HSE06": "+1", "DD-PBE0": "+1", "HISS": "+1", "HSE06, relaxed": "+1"}, "those_methods_agree_on_it": true, "notes": ["Adding this defect and undoing it lowered the cell by 0.53 eV in r²SCAN, so the search began again from the lower cell, in which the chosen O may have moved, and all values are counted from that.", "At charge +1, this is the form into which it settled while its hops were searched, 0.05 eV under the first search's lowest in r²SCAN. ", "At charge −1, in r²SCAN, the highest filled level lies over the conduction edge or within 0.3 eV of it, so in a larger cell the band may take its electrons.", "In r²SCAN, HSE06, DD-PBE0, HISS and relaxed HSE06 it's a shallow donor here, unless the ion can leave its site behind, and this form at −1 is at most metastable."], "note_on_the_runs": "A run of rough relaxations has up to four, with the time of all and the steps of the longest.", "run_times": ["rough r²SCAN relaxations of a search, in our DFT code, 125 runs (156 atoms): 45 to 1,413 s each on 4 vCPUs (AMD EPYC, Intel Xeon).", "relaxations with a learned potential, and not DFT, 4 runs (156 atoms): 5 to 7 s each on one shared H100.", "r²SCAN relaxation and single point, in our DFT code, 8 runs (156 atoms): 138 to 525 s each on 8 vCPUs (AMD EPYC, Intel Xeon).", "single points in HSE06, DD-PBE0, HISS, with the search for lower states, in our DFT code, 5 runs (156 atoms): 38 to 62 s each on one H100.", "HSE06 relaxation and single point, in our DFT code, 5 runs (156 atoms): 21 to 35 s each on one H100.", "r²SCAN force constants by finite differences, in our DFT code, 6 runs (156 atoms): 163 to 383 s each on 8 vCPUs (AMD EPYC, Intel Xeon).", "the molecule Cl₂ in each method, with its modes, in our DFT code (2 atoms): 147 s on 8 vCPUs (AMD EPYC).", "the molecule O₂ in each method, in our DFT code (2 atoms): 65 s on one H200.", "rough r²SCAN relaxations of a search, in our DFT code (156 atoms): 7 s on one H200.", "single points in r²SCAN, HSE06, DD-PBE0, HISS, with the search for lower states, in our DFT code (156 atoms): 102 s on one H100.", "single points in HSE06, with the search for lower states, in our DFT code (156 atoms): 37 s on one H100.", "r²SCAN relaxation and single point, in our DFT code (156 atoms): 11 s on one H200."]}